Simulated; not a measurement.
{"formula": "Ho(SeO3)Cl", "space_group": "Pnma", "property": "lattice thermal conductivity", "of": {"temperature_K": 300}, "method": {"name": "the phonons' Boltzmann equation with three-phonon, four-phonon and isotope scattering, and wave-like tunnelling between branches, on forces from r²SCAN", "program": "Our DFT code, phono3py 4.13 and FourPhonon 1.3, with our own scripts for the force constants", "known_error": "In our test of r²SCAN near 300 K on 44 crystals that are bonded in three dimensions, it lay typically 13% above single crystals' measured values and 50% above polycrystals', and one in ten was off by a factor of 2."}, "notes": ["The conductivity is a mean over directions, for the perfect lattice as it is at 0 K, whether or not that survives to this temperature.", "The force constants were fitted to the forces in 58 randomly displaced supercells, with Born charges found by perturbation theory in our DFT code with r²SCAN.", "The strongest bonds set the cubic forces' share, which says little of a loosely held atom.", "The carriers' medians are weighted by the heat that each mode carries, and that of the free path needn't be the product of the other two. These medians follow whichever modes still carry the heat, so more scattering can raise them.", "The carriers' speed along a direction is only its part that way, and the figures that name no direction are of the mean.", "Branches are counted from the lowest at each wavevector.", "The phonons' mesh has 245 wavevectors, and a listed mode's share of the heat is that of all its equivalent wavevectors together. The modes nearest Γ also stand for the longer waves that the mesh misses, so their shares, and those of the lowest frequencies, depend on the mesh. The four-phonon rates are sampled at random, so the lifetime and share of a mode that is scattered mostly that way can be far off.", "Tunnelling between branches is in the conductivity, and is left out of the shares of the heat and of the medians.", "The 4f levels of Ho, which scatter phonons and hold heat in a real crystal, are left out.", "An element's sites are numbered in the order in which the structure lists them.", "Wavevectors q are in the reciprocal axes of the conventional cell.", "Our tests of these vibrations against measurement had no crystal with a partly filled 4f shell in the core.", "The remaining notes are on the crystal's structure and ground state.", "Ho is calculated as trivalent, with its 4f electrons held in the core, so their moment and levels are left out. Its PAW file is pslibrary's, regenerated with an added f projector that was set by agreement with VASP.", "The gap in r²SCAN is usually too narrow, but the 4f levels that are left out, above all Pr's and Tb's, can really lie inside a wide gap, and make the real one narrower still."], "values": {"conductivity_W_per_m_K": 2.2, "conductivity_by_axis_W_per_m_K": {"a": 1.2, "b": 3.6, "c": 2.0}, "isotopically_pure_conductivity_W_per_m_K": 2.3, "conductivity_in_100_nm_grains_W_per_m_K": 1.8, "conductivity_by_axis_within_one_100_nm_grain_W_per_m_K": {"a": 0.92, "b": 2.9, "c": 1.6}, "frequency_below_which_heat_is_carried_in_100_nm_grains_cm-1": {"50%": 47, "90%": 172}, "percent_of_heat_by_the_lowest_three_branches_in_100_nm_grains": 57, "lattice_thermal_diffusivity_mm2_per_s": 1.2, "isochoric_heat_capacity_MJ_per_m3_K": 1.83, "heat_carriers": {"median_free_path_nm": 20, "median_speed_km_per_s": 2.2, "median_lifetime_ps": 6.5, "percent_of_heat_capacity_that_carries_half_the_heat": 1.2}, "heat_carriers_along_the_best_direction": {"median_speed_km_per_s": 2.1, "median_lifetime_ps": 6.1, "percent_of_heat_capacity_that_carries_half_the_heat": 0.73}, "heat_carriers_along_the_worst_direction": {"median_speed_km_per_s": 1.5, "median_lifetime_ps": 9.4, "percent_of_heat_capacity_that_carries_half_the_heat": 0.34}, "frequency_below_which_heat_is_carried_cm-1": {"50%": 44, "90%": 146}, "percent_of_heat_by_frequency_cm-1": {"0 to 25": 22, "25 to 50": 45, "50 to 75": 11, "75 to 100": 6, "100 to 125": 5, "125 to 150": 3, "150 to 175": 2, "175 to 200": 1, "200 to 225": 0, "225 to 250": 1, "over 250": 5}, "percent_of_heat_by_branch": {"1": 19, "2": 25, "3": 21, "4": 7, "5": 1, "6": 1, "7 to 72": 25}, "modes_that_carry_the_most_heat": [{"branch": 2, "at": "q = (0, 1/7, 0)", "equivalent_wavevectors": 2, "frequency_cm-1": 14, "speed_km_per_s": 2.0, "lifetime_ps": 120, "percent_of_heat": 3.5}, {"branch": 3, "at": "q = (1/7, 1/7, 0)", "equivalent_wavevectors": 4, "frequency_cm-1": 41, "speed_km_per_s": 5.4, "lifetime_ps": 9.7, "percent_of_heat": 3.2}, {"branch": 2, "at": "q = (1/7, 0, 1/5)", "equivalent_wavevectors": 4, "frequency_cm-1": 19, "speed_km_per_s": 2.3, "lifetime_ps": 38, "percent_of_heat": 2.5}, {"branch": 3, "at": "q = (0, 1/7, 0)", "equivalent_wavevectors": 2, "frequency_cm-1": 41, "speed_km_per_s": 5.5, "lifetime_ps": 12, "percent_of_heat": 2.4}, {"branch": 2, "at": "q = (1/7, 1/7, 1/5)", "equivalent_wavevectors": 8, "frequency_cm-1": 39, "speed_km_per_s": 3.3, "lifetime_ps": 9.4, "percent_of_heat": 2.1}, {"branch": 2, "at": "q = (2/7, 1/7, 1/5)", "equivalent_wavevectors": 8, "frequency_cm-1": 43, "speed_km_per_s": 4.1, "lifetime_ps": 6.5, "percent_of_heat": 2.0}, {"branch": 2, "at": "q = (1/7, 1/7, 0)", "equivalent_wavevectors": 4, "frequency_cm-1": 23, "speed_km_per_s": 2.3, "lifetime_ps": 29, "percent_of_heat": 1.9}, {"branch": 3, "at": "q = (0, 1/7, 1/5)", "equivalent_wavevectors": 4, "frequency_cm-1": 46, "speed_km_per_s": 4.2, "lifetime_ps": 8.1, "percent_of_heat": 1.8}], "heat_capacity_weighted_anharmonic_linewidth_percent_of_frequency": 2.7, "cubic_forces_at_classical_thermal_displacements_percent_of_harmonic": 16, "four_phonon_percent_of_heat_carrying_phonons_scattering": 22, "tunnelling_percent_of_conductivity": 11}, "structure": {"cell": {"a": 7.267, "b": 6.902, "c": 8.751}, "sites": [["Ho", "4c", 0.1023, 0.25, 0.0386], ["Se", "4c", 0.211, 0.25, 0.6327], ["Cl", "4c", 0.4344, 0.25, 0.1851], ["O", "4c", 0.2502, 0.25, 0.821], ["O", "8d", 0.1402, 0.5725, 0.0692]], "relaxed_in": "r²SCAN", "starting_structure": "a measured one from the Crystallography Open Database"}, "ground_state": {"method": "r²SCAN", "program": "our DFT code", "energy_above_hull_meV_per_atom": 0, "magnetic_order_without_4f_moments": "none"}, "notes_on_the_results": {"notes": ["The conductivity would be 30% higher without four-phonon scattering, and unchanged in the relaxation-time approximation.", "Our own correction for the longest sound waves, which phono3py's mesh samples poorly, gives 12% of the conductivity.", "The grains' walls are taken to scatter every phonon. The conductivity in grains includes 0.25 W/(m K) of tunnelling, which was calculated again with the walls' scattering added to the modes' widths. The values by axis within one grain include tunnelling.", "Tunnelling isn't calculated again for the mean values without four-phonon scattering and with one isotope of each element, but is held at 0.24 W/(m K).", "By the fitted force constants, the lowest optical mode at Γ is 42 cm⁻¹, moving the atoms mostly along b, with 47% of its kinetic energy on Ho, 36% on Se and 13% on O (12% on O2); and the lowest mode of the waves that double the cell, at q = (1/2, 0, 0), is 28 cm⁻¹, moving the atoms mostly along b, with 50% of its kinetic energy on Ho, 25% on Se, 14% on O (11% on O2) and 11% on Cl. Under 40 cm⁻¹ the fit can be off by tens of cm⁻¹, and can hide a weak instability. A mode can be low because its atoms are heavy, so these shares needn't show which atom is held most loosely.", "A separate calculation of its harmonic spectrum, by frozen waves, found no imaginary mode at its own wavevectors."]}, "run_times": {"this_property": ["Drawing of randomly displaced supercells: 3 s on 4 vCPUs (AMD EPYC).", "Our DFT code, r²SCAN single point, 62 runs: from 8 s (72 atoms, 4 k-points) to 40 s (120 atoms, 6 k-points) on 16 vCPUs (AMD EPYC), summing to 20 min.", "Our DFT code, r²SCAN DFPT permittivity and Born charges with their ground state (24 atoms, 24 k-points, 96-point k-mesh for the field's response in a reduced basis): 3.5 min on 16 vCPUs (AMD EPYC).", "phono3py and FourPhonon, phonon Boltzmann transport with three-phonon scattering and randomly sampled four-phonon processes, after a fit of force constants to given forces (24 atoms, 245 three-phonon q-points): 5.2 min on 16 vCPUs (Intel Xeon).", "Together these used 7.5 vCPU-hours."]}}